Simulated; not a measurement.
{"formula": "CuF", "space_group": "F-43m", "property": "relaxed structure and ground state", "method": {"name": "vdW-DF2", "program": "VASP 6.6.1", "in_general": "The crystal is relaxed with density functional theory in VASP, a plane-wave PAW code, using vdW-DF2, a nonlocal van der Waals functional, with spin. DFT starts from a learned potential's guess (PET-MAD or PET-OMat) where that lies near the starting structure, and from the starting structure too where the guess goes far. A few collinear magnetic orders are tried wherever a moment survives, and the relaxation keeps the starting symmetry unless such an order lowers it. All this is at 0 K, for perfectly ordered crystals, without zero-point energy, spin–orbit coupling or a Hubbard U. VASP gives the energies, forces and stresses, and our own optimiser moves the atoms and the cell, with the stress corrected for the finite cutoff.", "caveats": ["This zinc-blende CuF rests on an early report, and its existence is doubted."]}, "structure": {"cell": {"a": 4.983}, "sites": [["Cu", "4a", 0, 0, 0], ["F", "4c", 0.25, 0.25, 0.25]], "relaxed_in": "vdW-DF2", "starting_structure": "a calculated one from the Materials Project", "before_relaxation": {"space_group": "F-43m", "cell": {"a": 4.847}, "sites": [["Cu", "4a", 0, 0, 0], ["F", "4c", 0.25, 0.25, 0.25]]}}, "values": {"volume_Å3_per_atom": 15.47, "density_g_per_cm3": 4.43, "formation_energy_eV_per_atom": -1.158, "band_gap_eV": 0.0, "magnetic_order": "none"}, "notes_on_the_results": {"notes": ["Relaxed CuF: space group F-43m, 2 atoms in the primitive cell, 15.47 Å³ per atom, 4.43 g/cm³", "Neighbours: Cu has 4 F at 2.16 Å [CuF₄ tetrahedron]. F has 4 Cu at 2.16 Å. The shortest Cu–Cu distance is 3.52 Å.", "Formation energy: −1.158 eV per atom, from fcc Cu (space group Fm-3m) and F₂ molecules.", "Magnetism: no moments. Weak ones appear on a coarse mesh of k-points, but not on the finest.", "Band gap (vdW-DF2): none, so it is a metal. The density of states at the Fermi level, averaged over about 0.1 eV, is 0.82 per eV per atom."]}, "run_times": {"this_calculation": ["The learned potential PET-MAD, first guess at the structure, which DFT may not use (2 atoms): 13 s on 4 vCPUs (Intel Xeon).", "VASP, vdW-DF2 single point, 6 runs (light settings): from 8 s (2 atoms, 432 k-points) to 29 s (4 atoms, 256 k-points, spin-polarised) on 16 vCPUs, summing to 1.7 min.", "The learned potential PET-OMat, finite-difference Hessian to precondition DFT's relaxation, 3 runs (2 atoms): 8 to 10 s each on 4 vCPUs (Intel Xeon), summing to 27 s.", "VASP, vdW-DF2 relaxation, 3 runs (2 atoms, spin-polarised, 3 steps): from 39 s (12×12×12 k-mesh) to 90 s (15×15×15 k-mesh) on 16 vCPUs (AMD EPYC), summing to 3.3 min.", "VASP, vdW-DF2 single point with band energies (2 atoms, 11×11×11 k-mesh, bands at 132 k-points): 25 s on 16 vCPUs (AMD EPYC).", "Together these used 89 vCPU-minutes."]}}